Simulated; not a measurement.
{"formula": "Pu2SeF4", "space_group": "R-3m", "property": "magnetic ordering temperature, exchange couplings and magnons", "method": {"name": "r²SCAN+U (U = 1 eV on Pu) fit to collinear orders' energies, with a classical Monte Carlo", "program": "The DFT code and UppASD 6.0.2", "known_error": "Our tests had too few crystals with such spins to give its error."}, "notes": ["The couplings are from the energies of collinear orders, with the relaxed crystal held. 16 runs were made, in cells of up to 28 atoms. The k-meshes have 24 to 100 points.", "The Curie–Weiss temperature is much rougher than an ordering temperature, and can have the wrong sign where couplings compete.", "With the same couplings, quantum spins S would have mean-field and Curie–Weiss temperatures (S + 1)/S times as large as these classical ones.", "With a U the couplings and magnons may still be too strong. Classical spins order too low, which can hide that in the temperature.", "The remaining notes are on the crystal's structure and ground state.", "With spin–orbit coupling a gap in r²SCAN+U is usually too narrow, so it needn't be nearer the real one than the gap without.", "r²SCAN+U can choose the wrong magnetic order, or give one to a crystal that really has none."], "caution": "The crystal's structure or ground state is in some doubt; see the notes after the results.", "structure": {"cell": {"a": 4.124, "c": 22.785}, "sites": [["Pu", "6c", 0, 0, 0.2432], ["Se", "3a", 0, 0, 0], ["F", "6c", 0, 0, 0.1392], ["F", "6c", 0, 0, 0.4324]], "relaxed_in": "r²SCAN+U (U = 1 eV on Pu)", "starting_structure": "a calculated one from the Alexandria database"}, "values": {"neel_temperature_K": null}, "ground_state": {"method": "r²SCAN+U", "program": "dft", "energy_above_hull_meV_per_atom": 0, "magnetic_order": "antiferromagnetic"}, "notes_on_the_results": {"notes": ["Because of the f moments of Pu, none of the figures below is given as a value.", "They are fitted to E = −Σ J e·e over pairs of unit vectors, so a positive J favours parallel spins. There are 7 couplings, out to 7.2 Å, which take in those of longer bonds. Of the couplings, 2 are too small to tell from none, and taken as none. The fit misses the energies by 0.00 meV per spin, where those energies span 2.8 meV per spin. The spins are Pu 5.0 μB, by the orders' net moments. Spin–orbit coupling is left out, and the functional describes the f moments of Pu badly, so what follows may be far from the truth.", "The chief couplings in meV, each with the first atom's number of such neighbours and how their spins lie: Pu–Pu +0.49 (6 at 4.12 Å, parallel), +0.21 (3 at 4.22 Å, parallel), −0.24 (3 at 4.75 Å, opposed), −0.06 (3 at 6.29 Å, opposed), 0.00 (6 at 7.20 Å, parallel).", "All of one atom's couplings add up to: Pu +4.46 meV. In such a sum each counts as positive where it favours this order. In the model, parallel spins lie 0.89 meV per spin above this order, with the structure held.", "In the model this order is stable against every small turn, so no spiral, canting or other order lies lower.", "In a classical Monte Carlo (UppASD) it orders at 14 K, against 17 K in mean field. The Curie–Weiss temperature is +10 K for these classical spins.", "Magnons, by UppASD's linear spin-wave theory without anisotropy: their band is 2.4 meV wide, and long waves travel at 0.32 km/s in the fastest direction and 0.27 in the slowest.", "The remaining notes are on the crystal's structure and ground state.", "The ground state's moments on plutonium are the spins alone, without the orbital moments that spin–orbit coupling brings. The real moments on plutonium, and their order, may be quite different, or they may vanish."]}, "run_times": {"this_property": ["r²SCAN+U single point, 11 runs (spin-polarised): from 25 s (14 atoms, 49 k-points) to 91 s (14 atoms, 48 k-points) on 4 vCPUs (Intel Xeon), summing to 9.7 min.", "r²SCAN+U single point, 5 runs (28 atoms, 24 k-points, spin-polarised): 22 s to 2.3 min each on 16 vCPUs, summing to 5.5 min.", "UppASD, classical Heisenberg Monte Carlo temperature scan with the model's ground state and spin waves (4 spins and 42 couplings per cell, supercells of some thousands of spins): 43 s on 16 vCPUs (AMD EPYC).", "Together these used 2.3 vCPU-hours."]}}